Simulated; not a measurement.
{"formula": "CdInPS", "space_group": "R3m", "property": "point defect", "of": {"defect": "C on P's site"}, "method": {"name": "r²SCAN+rVV10 supercell at one k-point, searched from several starting structures in PBEsol, corrected for its size, and set against HSE06's band edges", "program": "VASP 6.6.1, with our DFT code for the band edges and the permittivity, and pydefect 0.10.1 for the correction", "known_error": "Twenty-four acceptors' levels were 0.26 eV from measured ones on average, and mostly too deep; formation energies were 0.5 eV off for Schottky and Frenkel pairs, nearly all in halides, and a like calculation of neutral oxygen vacancies was 0.8 eV off."}, "notes": ["Charges from +1 to −1 were calculated, in a supercell of 48 atoms whose images lie 11.0 Å apart. There, at one mean-value k-point, away from Γ, VASP relaxed ten defect structures with PBEsol, and then, with r²SCAN+rVV10, the best at each charge that the defect held. A relaxation stops, often at its first step in the second functional, once it is predicted to gain under 4 meV more in the first or 8 meV in the second, and that gain is counted. One that runs out of steps may have up to 50 meV left. The size correction (after Kumagai and Oba) uses a static permittivity of 10.6 to 10.8 by axis.", "Only the nearest neighbours are listed, so longer bonds may be left out.", "The remaining notes are on the crystal's structure and ground state.", "The gap in r²SCAN+rVV10 is typically 20 to 30% too narrow, by our tests."], "caution": "Some of these results are doubtful; see the notes after them.", "structure": {"cell": {"a": 4.148, "c": 20.371}, "sites": [["Cd", "3a", 0, 0, 0], ["In", "3a", 0, 0, 0.4966], ["P", "3a", 0, 0, 0.1242], ["S", "3a", 0, 0, 0.6208]], "relaxed_in": "r²SCAN+rVV10", "starting_structure": "a calculated one, made by putting other elements into a structure from the Materials Project or the Crystallography Open Database and relaxing it with the learned potential PET-OMat"}, "values": {"host_band_gap_eV": 1.58, "stable_charges": [0, -1], "transition_levels": [{"charges": "0/-1", "above_valence_band_eV": 0.06, "below_conduction_band_eV": 1.52, "kind": "shallow acceptor"}], "formation_energy_with_fermi_level_at_valence_band_top_eV": {"0": 3.37, "-1": 3.43}, "formation_energy_with_fermi_level_in_mid_gap_eV": 2.64, "growth_for_these_energies": {"favours_the_defect": "most", "chemical_potentials_from_elements_at_0_K_eV": {"C": 0.0, "P": -0.7}, "in_equilibrium_with": ["the phases into which the crystal would decompose, in its place", "elemental C", "elemental In", "solid InP from the Materials Project"]}}, "ground_state": {"method": "r²SCAN+rVV10", "program": "our DFT code", "energy_above_hull_meV_per_atom": 12, "magnetic_order": "none"}, "notes_on_the_results": {"notes": ["Aligned by the mean electrostatic potential, HSE06's valence-band top lies 0.25 eV below r²SCAN+rVV10's, and its conduction-band bottom 0.18 eV above r²SCAN+rVV10's, whose gap is 1.14 eV with the supercell's settings. Unless it is said below, a deep level stays put while those edges move, so its depth changes by that edge's shift.", "The level (0/−1) is shallow: no deeper state of its hole was found by a search that began in PBEsol, and a hydrogen-like model with a calculated band mass of 0.47 free-electron masses binds it by roughly 0.056 eV.", "At a charge of −1, it has 3 In at 2.19 Å and 1 Cd at 2.23 Å, where P had 3 In at 2.52 Å and 1 Cd at 2.53 Å.", "These energies put the crystal 12 meV per atom above its competing phases of other formulas, which is within the functional's error, so it is taken as level with them, which narrows the chemical potentials' range or fixes them.", "With the Fermi level at the valence-band top, the formation energy is 4.53 eV at a charge of +1. By these runs that charge is never stable, and in a larger cell the defect may not keep it."]}, "run_times": {"this_property": ["Our DFT code, r²SCAN single point, 2 runs (4 atoms): 5 s (108 k-points) and 9 s (392 k-points) on 4 vCPUs (AMD EPYC).", "Our DFT code, r²SCAN single point with band energies, 2 runs (4 atoms, 108 k-points): 5 s (bands at 3 k-points) and 8 s (bands at 68 k-points) on 4 vCPUs (AMD EPYC).", "Our DFT code, HSE06 single point (4 atoms, 196 k-points): 12 s on 16 vCPUs (AMD EPYC).", "Our DFT code, r²SCAN single point with band energies (4 atoms, 196 k-points, bands at 4 k-points): 5 s on 4 vCPUs (AMD EPYC 9R45).", "Our DFT code, r²SCAN DFPT Γ-point phonons, permittivity and Born charges with their ground state (4 atoms, 256 k-points, 864-point k-mesh for the density and further k-points of its own for the field's response): 62 s on 4 vCPUs (Intel Xeon 6975P-C).", "pydefect, finite-size charge corrections, 10 runs: 2 to 5 s each on 4 vCPUs (AMD EPYC), summing to 25 s.", "Its runs, timed or not, include those on the perfect crystal, and any on an element, but not those behind its hull of competing phases."]}}